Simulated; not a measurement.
{"material": "A free film of rock salt (Fm-3m) GaN with (110) faces, 7 layers of cations thick, at its crystal's own lattice, bare", "series": ["A free film of rock salt (Fm-3m) GaN with (110) faces, at its crystal's own lattice, bare. What changes is the thickness.", "A free film of a compound in the phase rock salt (Fm-3m) with (110) faces, 7 layers of cations thick, at its crystal's own lattice, bare. What changes is the compound."], "method": "Plane-wave PAW DFT in VASP 6.6.1, with static nuclei and a 600 eV cutoff, on a neutral periodic film of Ga7N7 with 14 Å of vacuum and a dipole correction. It was cut from the crystal's r²SCAN+rVV10 structure (indexed on a cell of 4.218, 4.218 and 4.218 Å at 90.0°, 90.0° and 90.0°), with a face of 2.982 × 4.218 Å at 90.0°. Energies are on a 5×3 k-mesh that is shifted off Γ. Levels are on a 6×4 one with Γ, which can miss a band's edge, and so are HSE06's energies, as differences from r²SCAN+rVV10's. One-shot HSE06 is HSE06's energy and levels on r²SCAN+rVV10's orbitals, without self-consistency. There is no vibrational energy, substrate or electrode. The learned potential PET-MAD, with an electrostatic term of ours, relaxed 171 arrangements of a face on 1 cut between the layers of cations, with the inside held, and then 31 whole films. It also relaxed 6 starts made from the forms that like films take at another thickness or strain, in a smaller cell or in a like compound. With steps from PET-MAD, r²SCAN+rVV10 relaxed 3 structures, and this is the lowest that keeps the phase. The others ended -1.74 and -2.70 eV from it. No larger cell was searched, and no other phase unless this film or a like one fell into it. Every atom was free, with no symmetry. The other functionals' values are single points on that structure and on its crystal's. By our own marks, a film keeps its phase if at most a twentieth of its middle layers' bonds break, as few are new, and as vectors they lie within 0.35 Å of the crystal's on average. A bond that moves by over 1.2 Å counts as broken.", "known_errors": ["r²SCAN+rVV10's bare surface energies, as means over Wulff shapes, against 17 measured on oxides, nearly all by calorimetry on powders: 28% off on average (our mark is 25%), and 7 are too large in size; the changes between them are 79% off (mark 50%), and 37 of 49 go the right way. This missed our marks. The measurements disagree too: monoclinic ZrO2 has 3.45 J/m² by its heat of solution (Radha et al., 2009), and 1.93 by that of adsorbing water (Drazin and Castro, 2015).", "r²SCAN+rVV10's shifts of the outer atoms, against 18 from diffraction on TiO2, Al2O3, MgO and ZnO: 64% off on average (our mark is 40%), and 12 are too large in size; 16 of 18 have the right sign. This missed our marks.", "The crystals' ionisation energies in HSE06, one-shot or self-consistent, against 9 from photoemission on oxides and GaN: 7% off on average (our mark is 10%), and 3 are too large in size; the changes between them are 71% off (mark 50%), and 24 of 27 go the right way. This missed our marks.", "A search with twice the effort, from another seed, found a lower form, by over 0.02 J/m², in 0 of 40 bare films that keep their phase. The largest gain was 0.00 J/m², or 0% of their mean surface energy.", "The records give the forms so found, but a film with no such start may have missed as much.", "In PBEsol, Quantum ESPRESSO's energies for each area differ from VASP's by 1.1% on average, in 82 of our bare films.", "On average over the 22 of our bare GaN films that had both, one-shot HSE06 differs from self-consistent HSE06 by 0.2% in the energy for each area, +0.15 eV (+2.4%) in the ionisation energy and -0.00 eV (-0.1%) in the gap."], "doubts": ["Some of these results are doubtful; see the notes after them."], "thickness_at_the_crystal's_density_nm": 1.04, "r²SCAN+rVV10_phase": "Of the 30 bonds that its middle has as cut, it has broken 0, and it has made 0 new. As vectors they lie 0.06 Å from the crystal's. The coordination there is 6.0. So it keeps its phase. It is only metastable, as another film that was found lies 2.70 eV a cell (386 meV per cation) lower in r²SCAN+rVV10, at the same lattice. Of the 30 bonds that that one's middle has as cut, it has broken 30, and it has made 5 new. As vectors they lie 1.76 Å from the crystal's. The coordination there is 4.0. So it has left its phase, as it was cut. Of the compound's crystals that we calculated, each turned and strained to fit, the nearest to its middle is zinc blende (F-43m), with the atoms a root-mean-square 0.69 Å off, and the next is rock salt (Fm-3m), at 0.95 Å. That is no close fit.", "energies": {"about": "The film's energy over that of its crystal, for the area of its two faces, so it's their mean.", "surface_energy_J_per_m2": {"r²SCAN+rVV10": 2.393, "r²SCAN": 2.082, "PBEsol": 1.957, "LDA": 2.141, "one-shot HSE06": 2.112, "HSE06": 2.099, "spread_as_percent_of_the_main_value": 18}, "the_compound's_usual_phase": "wurtzite (P6₃mc)", "the_film's_energy_over_that_phase's_crystal_meV_per_cation": {"r²SCAN+rVV10": 1404.6, "r²SCAN": 1396.6, "PBEsol": 1312.2, "LDA": 1352.9, "one-shot HSE06": 1445.5, "HSE06": 1438.6}, "its_own_crystal's_part_of_that_meV_per_cation": {"r²SCAN+rVV10": 867.8, "r²SCAN": 929.5, "PBEsol": 873.2, "LDA": 872.5, "one-shot HSE06": 971.7, "HSE06": 967.8}}, "r²SCAN+rVV10_stress": {"about": "The film's stress beyond its crystal's, as the mean of its two faces. It's positive where a face would shrink, and x is along the cell's first axis.", "surface_stress_N_per_m": {"xx": -5.0, "yy": 7.75, "xy": 0.03}}, "levels_eV": {"the_top's_vacuum_over_the_bottom's": {"r²SCAN+rVV10": 0.0, "r²SCAN": -0.01, "PBEsol": -0.01, "LDA": -0.01}, "a_triplet's_energy_over_this_state_in_r²SCAN+rVV10": "about 1.4. "}, "r²SCAN+rVV10_structure": {"about": "Coordinations are Hoppe's effective ones, with their weighted bond lengths. An anion's charge is Bader's, with its hydrogens'. A face's anions are those down to 1.2 Å under its outer layer of cations.", "space_group_within_0.05_A": "Pmmm", "its_cut_leaves_two_like_faces": true, "the_crystal": {"coordination": 6.0, "bond_A": 2.109, "bader_charge_e": 1.74, "anions": ["1 N on 6 cations at 2.11 Å, -1.74 e"]}, "layers_of_cations_from_the_top": {"coordination": [3.9, 5.6, 6.0, 6.0, 6.0, 5.6, 3.9], "bond_A": [2.059, 2.071, 2.116, 2.1, 2.116, 2.071, 2.059], "bader_charge_e": [1.43, 1.71, 1.73, 1.72, 1.73, 1.71, 1.43]}, "spacings_between_them_A": [1.307, 1.617, 1.463, 1.463, 1.616, 1.308], "their_changes_from_the_crystal's_percent": [-12.3, 8.4, -1.9, -1.9, 8.4, -12.3], "each_face's_anions_and_any_foreign_ones_inside": {"top": ["1 N on 4 cations at 2.05 Å, -1.45 e"], "bottom": ["1 N on 4 cations at 2.05 Å, -1.45 e"]}, "cell_A": [[2.982, 0.0, 0.0], [0.0, 4.218, 0.0], [0.0, 0.0, 22.8]], "fractional_positions": {"Ga": "0.5005 0.4969 0.6924; 0.0004 0.9969 0.6351; 0.5000 0.4971 0.5642; 0.9999 0.9971 0.5000; 0.5001 0.4970 0.4358; 0.0016 0.9968 0.3650; 0.5014 0.4968 0.3076", "N": "0.5004 0.9966 0.6923; 0.0006 0.4967 0.6326; 0.5005 0.9967 0.5646; 0.9998 0.4967 0.5000; 0.4990 0.9967 0.4354; 0.0010 0.4966 0.3674; 0.5017 0.9966 0.3077"}}, "notes_on_the_results": {"doubts": ["The gap of the film is only 0.09 eV in r²SCAN+rVV10, so electrons may have moved between its faces or into empty states. Its k-mesh is then too coarse, so its energies and the vacuum's step are unsure, and no band edge is given.", "Any faces with which it leaves its phase are passed over, so its faces needn't be those that it has at other thicknesses.", "No barrier towards the lower film was calculated, so this one may only rest on a shoulder on the way there."]}, "run_times": ["a crystal's r²SCAN+rVV10 relaxation in VASP, with steps from PET-MAD, 4 runs (2 to 4 atoms): 209 to 715 s each on 8 vCPUs (AMD EPYC).", "a search of the faces with the learned potential PET-MAD, 2 runs (14 atoms): 84 to 127 s each on 16 vCPUs (AMD EPYC, Intel Xeon).", "a film's r²SCAN+rVV10 relaxation in VASP, with steps from PET-MAD, 4 runs (14 atoms): 159 to 1,181 s each on 16 vCPUs (AMD EPYC, Intel Xeon).", "relaxations with the learned potential PET-MAD (14 atoms): 25 s on 8 vCPUs (Intel Xeon).", "a film's single points in VASP, in r²SCAN+rVV10, r²SCAN, PBEsol and the LDA, with Bader's charges by critic2 (14 atoms): 364 s on 16 vCPUs (AMD EPYC).", "a film's r²SCAN+rVV10 single point in VASP, as a triplet (14 atoms): 497 s on 16 vCPUs (AMD EPYC).", "a film's one-shot HSE06 single point in VASP, after one in r²SCAN+rVV10 (14 atoms): 474 s on 16 vCPUs (AMD EPYC).", "a film's HSE06 single point in VASP, after one in r²SCAN+rVV10 (14 atoms): 2,371 s on 32 vCPUs (AMD EPYC).", "a crystal's single points in VASP, in r²SCAN+rVV10, r²SCAN, PBEsol and the LDA, with Bader's charges by critic2, 3 runs (2 to 4 atoms): 116 to 286 s each on 8 vCPUs (AMD EPYC).", "a crystal's one-shot HSE06 single point in VASP, after one in r²SCAN+rVV10, 3 runs (2 to 4 atoms): 186 to 320 s each on 8 vCPUs (AMD EPYC, Intel Xeon).", "a crystal's HSE06 single point in VASP, after one in r²SCAN+rVV10 (2 atoms): 2,273 s on 16 vCPUs (AMD EPYC).", "a crystal's HSE06 single point in VASP, after one in r²SCAN+rVV10, 2 runs (2 to 4 atoms): 1,223 to 1,666 s each on 32 vCPUs (AMD EPYC, Intel Xeon).", "a crystal's r²SCAN+rVV10 relaxation in VASP, with steps from PET-MAD (8 atoms): 533 s on 16 vCPUs (AMD EPYC)."]}